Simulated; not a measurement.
{"formula": "ZrMnAs", "space_group": "P-62m", "property": "plasma frequency and Fermi velocity", "method": {"name": "r²SCAN", "program": "The DFT code and BoltzTraP2 26.3.1", "known_error": "In our tests on 28 metals, its plasma frequencies missed the measured ones by 13% in the median and were mostly too high, most of all in the magnets Fe and FeSn, at 1.7 and 2.6 times the measured."}, "notes": ["BoltzTraP2 interpolated the bands from 330 irreducible k-points. The sums over the Fermi surface are at 300 K, without spin–orbit coupling, averaged over magnetic domains. The plasma frequency is Drude's, unscreened. All electrons are taken to have one mean free path λ, which isn't calculated. Correlations that make electrons heavier are left out.", "These are the figures of the magnetic order that is given, and can change much with that order.", "The remaining notes are on the crystal's structure and ground state.", "A non-collinear magnetic order, of which none was calculated, may be lower.", "r²SCAN can give a metal moments that are too large, or that the real one lacks, and can choose the wrong order.", "r²SCAN's large moments on Mn made several metals' volumes over 5% too large in our tests."], "caution": "The crystal's structure or ground state is in some doubt; see the notes after the results.", "values": {"plasma_frequency_eV": 2.18, "rms_fermi_velocity_1e5_m_per_s": 2.49, "resistivity_times_mean_free_path_1e-16_ohm_m2": 28.0, "lowest_plasma_frequency_eV": 2.1, "highest_plasma_frequency_eV": 2.22, "resistivity_times_mean_free_path_along_best_axis_1e-16_ohm_m2": 27.5, "resistivity_times_mean_free_path_along_worst_axis_1e-16_ohm_m2": 28.3}, "structure": {"cell": {"a": 6.815, "c": 3.741}, "sites": [["Zr", "3f", 0.4073, 0, 0], ["Mn", "3g", 0.7533, 0, 0.5], ["As", "1a", 0, 0, 0], ["As", "2d", "1/3", "2/3", 0.5]], "relaxed_in": "r²SCAN", "starting_structure": "a calculated one from the Alexandria database"}, "ground_state": {"method": "r²SCAN", "program": "dft", "energy_above_hull_meV_per_atom": 26, "magnetic_order": "antiferromagnetic"}, "notes_on_the_results": {"notes": ["The plasma frequency is 2.22 eV in the ab plane and 2.10 along c, with a root mean square of 2.18. On their own k-mesh, these sums have 0.49 states per eV and atom at the Fermi level.", "The resistivity times λ is 28.3 × 10⁻¹⁶ Ω m² in the ab plane and 27.5 along c, with a harmonic mean of 28.0.", "The remaining notes are on the crystal's structure and ground state.", "In its magnetic order, a distortion strains the crystal by up to 0.3% and shifts atoms by up to 0.02 Å, which is averaged out in the structure that is given."]}, "run_times": {"this_property": ["r²SCAN single point with band energies, 5 runs (18 atoms, 300 k-points, spin-polarised): from 28 s (bands at 54 k-points) to 3.4 min (bands at 320 k-points) on 16 vCPUs, summing to 9.5 min.", "BoltzTraP2, band interpolation and Boltzmann transport, 3 runs (18 atoms, 14 bands): from 3 s (54 irreducible k-points) to 4 s (330 irreducible k-points) on 4 vCPUs (Intel Xeon), summing to 11 s.", "Together these used 2.5 vCPU-hours."]}}